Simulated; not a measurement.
{"material": "amorphous Al₀.₉Si₀.₁O₀.₉₄N₀.₄ on GaN", "family": "amorphous insulators on GaN and silicon carbide", "design": {"channel": "GaN", "host": "Al", "guest": "Si", "share": 0.1, "nitrogen": 0.3}, "what": "one periodic stack of amorphous Al₀.₉Si₀.₁O₀.₉₄N₀.₄ and GaN(0001), with two interfaces", "formula": "Al52Ga120H18N146O60Si6", "method": "Quenched from the melt with the learned potential PET-MAD, and partly relaxed in r²SCAN with the channel's inner planes held. The barriers use this stack's line-up, HSE06 edges for the channel, and dielectric-dependent PBE0 edges for the vibrating glass. The channel is two mirrored halves, whose backs are capped with hydrogen and face each other across a gap.", "check_against_measurements": {"summary": "Barriers for holes were compared with 18 photoemission values from three groups, mostly of simple oxides on GaN. A change of insulator within one group's values was 0.63 eV off, against 1.03 eV for predicting no change, but among the metal oxides alone it was hardly better than predicting no change. Barriers for electrons failed the same check (1.6 eV off, no better than no change), and oxynitrides, the interface's own dipole and the other properties are unchecked.", "properties": {"barrier for holes": {"bar": "missed, with an error in a change of 0.63 eV, where 0.5 was allowed and predicting no change gives 1.03", "least_change_taken_as_resolved": "0.65 eV"}}, "failed": {"barrier for electrons": "an error in a change of 1.63 eV, against a bar of 0.50 and 1.60 for predicting no change"}}, "known_limit": "Against 12 measured cases on GaN and SiC, ten of this method's conduction edges were within about 0.8 eV, as often high as low. MgO's was about 3 eV too low, and that of an oxide of Al and Ti 1.5 eV too high. So a change in the barrier for electrons between insulators was no better than predicting none.", "caveats": ["By our own rule, a cell is partly crystallised if its cations' strongest Bragg peak is over half a perfect crystal's. Glassy ones have 0.15 to 0.4 of it, and some lie between.", "The hybrid's gaps of these glasses can miss those of real films by about 2 eV either way. Silica's is 9.9 eV against a measured 8.9 (Afanas'ev and Stesmans, 2000), and MgO's barriers on GaN are 2.3 eV for holes and 0.1 for electrons, against a measured 1.2 and 2.8 (Supardan and colleagues, 2019)."], "against_photoemission": "This very pair wasn't compared. In the check's Al₂O₃ on GaN, the insulator's conduction edge over the channel's valence edge is 0.13 eV above the median of 3 series of measurements (whose values span 0.8 eV), and the barrier for holes is within 0.1 eV of the median of 2 series of measurements (whose values span 0.8 eV). Nitrogen moves the valence edge, and this design may miss by another amount.", "quench_ps": 13.8, "partly_crystallised": false, "strongest_bragg_peak_of_the_cations": 0.17, "barriers_ev": {"electrons": 2.285, "holes": 0.174}, "r2scan_gap_at_one_k_point_ev": 0.934, "largest_force_left_ev_angstrom": 0.083, "structure_from_learned_potential": {"lattice_angstrom": [[9.567, 5.524, 0.0], [-9.567, 5.524, 0.0], [0.0, 0.0, 45.885]], "sites_fractional": [["Ga", 0.0044, 0.4955, 0.6076], ["Ga", 0.1624, 0.8224, 0.6133], ["Ga", 0.0077, 0.9978, 0.6112], ["Ga", 0.1707, 0.3326, 0.607], ["Ga", 0.3423, 0.6687, 0.6116], ["Ga", 0.3377, 0.1631, 0.6077], ["Ga", 0.5026, 0.4965, 0.6132], ["Ga", 0.6789, 0.8329, 0.6125], ["Ga", 0.5003, 0.0027, 0.6148], ["Ga", 0.6756, 0.3331, 0.6093], ["Ga", 0.8287, 0.6575, 0.6136], ["Ga", 0.8345, 0.1631, 0.6113], ["N", 0.1739, 0.6646, 0.5973], ["N", 0.3303, 0.991, 0.5981], ["N", 0.171, 0.1646, 0.5962], ["N", 0.3394, 0.5018, 0.5973], ["N", 0.5104, 0.8391, 0.5997], ["N", 0.5056, 0.3327, 0.5971], ["N", 0.6659, 0.6621, 0.598], ["N", 0.8411, 0.0001, 0.5974], ["N", 0.6669, 0.1611, 0.5974], ["N", 0.8394, 0.4996, 0.5959], ["N", 0.9983, 0.8264, 0.5985], ["N", 0.001, 0.3276, 0.5959], ["Ga", 0.1683, 0.6674, 0.5546], ["Ga", 0.3331, 0.9975, 0.5551], ["Ga", 0.1664, 0.1654, 0.5538], ["Ga", 0.3354, 0.5016, 0.5546], ["Ga", 0.5024, 0.8352, 0.556], ["Ga", 0.5012, 0.3345, 0.5545], ["Ga", 0.6667, 0.6661, 0.5554], ["Ga", 0.8342, 0.9999, 0.555], ["Ga", 0.6661, 0.1651, 0.5549], ["Ga", 0.8338, 0.5008, 0.5541], ["Ga", 0.9995, 0.8317, 0.5556], ["Ga", 0.9992, 0.3321, 0.5537], ["N", 0.0, 0.5, 0.5409], ["N", 0.1667, 0.8333, 0.5409], ["N", 0.0, 0.0, 0.5409], ["N", 0.1667, 0.3333, 0.5409], ["N", 0.3333, 0.6667, 0.5409], ["N", 0.3333, 0.1667, 0.5409], ["N", 0.5, 0.5, 0.5409], ["N", 0.6667, 0.8333, 0.5409], ["N", 0.5, 0.0, 0.5409], ["N", 0.6667, 0.3333, 0.5409], ["N", 0.8333, 0.6667, 0.5409], ["N", 0.8333, 0.1667, 0.5409], ["Ga", 0.0, 0.5, 0.4983], ["Ga", 0.1667, 0.8333, 0.4983], ["Ga", 0.0, 0.0, 0.4983], ["Ga", 0.1667, 0.3333, 0.4983], ["Ga", 0.3333, 0.6667, 0.4983], ["Ga", 0.3333, 0.1667, 0.4983], ["Ga", 0.5, 0.5, 0.4983], ["Ga", 0.6667, 0.8333, 0.4983], ["Ga", 0.5, 0.0, 0.4983], ["Ga", 0.6667, 0.3333, 0.4983], ["Ga", 0.8333, 0.6667, 0.4983], ["Ga", 0.8333, 0.1667, 0.4983], ["N", 0.1667, 0.6667, 0.4843], ["N", 0.3333, 1.0, 0.4843], ["N", 0.1667, 0.1667, 0.4843], ["N", 0.3333, 0.5, 0.4843], ["N", 0.5, 0.8333, 0.4843], ["N", 0.5, 0.3333, 0.4843], ["N", 0.6667, 0.6667, 0.4843], ["N", 0.8333, 1.0, 0.4843], ["N", 0.6667, 0.1667, 0.4843], ["N", 0.8333, 0.5, 0.4843], ["N", 0.0, 0.8333, 0.4843], ["N", 1.0, 0.3333, 0.4843], ["Ga", 0.1667, 0.6667, 0.4417], ["Ga", 0.3333, 1.0, 0.4417], ["Ga", 0.1667, 0.1667, 0.4417], ["Ga", 0.3333, 0.5, 0.4417], ["Ga", 0.5, 0.8333, 0.4417], ["Ga", 0.5, 0.3333, 0.4417], ["Ga", 0.6667, 0.6667, 0.4417], ["Ga", 0.8333, 1.0, 0.4417], ["Ga", 0.6667, 0.1667, 0.4417], ["Ga", 0.8333, 0.5, 0.4417], ["Ga", 0.0, 0.8333, 0.4417], ["Ga", 1.0, 0.3333, 0.4417], ["N", 0.0, 0.5, 0.4277], ["N", 0.1667, 0.8333, 0.4277], ["N", 0.0, 0.0, 0.4277], ["N", 0.1667, 0.3333, 0.4277], ["N", 0.3333, 0.6667, 0.4277], ["N", 0.3333, 0.1667, 0.4277], ["N", 0.5, 0.5, 0.4277], ["N", 0.6667, 0.8333, 0.4277], ["N", 0.5, 0.0, 0.4277], ["N", 0.6667, 0.3333, 0.4277], ["N", 0.8333, 0.6667, 0.4277], ["N", 0.8333, 0.1667, 0.4277], ["Ga", 0.0, 0.5, 0.3851], ["Ga", 0.1667, 0.8333, 0.3851], ["Ga", 0.0, 0.0, 0.3851], ["Ga", 0.1667, 0.3333, 0.3851], ["Ga", 0.3333, 0.6667, 0.3851], ["Ga", 0.3333, 0.1667, 0.3851], ["Ga", 0.5, 0.5, 0.3851], ["Ga", 0.6667, 0.8333, 0.3851], ["Ga", 0.5, 0.0, 0.3851], ["Ga", 0.6667, 0.3333, 0.3851], ["Ga", 0.8333, 0.6667, 0.3851], ["Ga", 0.8333, 0.1667, 0.3851], ["N", 0.1667, 0.6667, 0.3711], ["N", 0.3333, 1.0, 0.3711], ["N", 0.1667, 0.1667, 0.3711], ["N", 0.3333, 0.5, 0.3711], ["N", 0.5, 0.8333, 0.3711], ["N", 0.5, 0.3333, 0.3711], ["N", 0.6667, 0.6667, 0.3711], ["N", 0.8333, 1.0, 0.3711], ["N", 0.6667, 0.1667, 0.3711], ["N", 0.8333, 0.5, 0.3711], ["N", 0.0, 0.8333, 0.3711], ["N", 1.0, 0.3333, 0.3711], ["H", 0.3333, 1.0, 0.3489], ["H", 0.1667, 0.1667, 0.3489], ["H", 0.3333, 0.5, 0.3489], ["H", 0.5, 0.8333, 0.3489], ["H", 0.6667, 0.6667, 0.3489], ["H", 0.6667, 0.1667, 0.3489], ["H", 0.8333, 0.5, 0.3489], ["H", 0.0, 0.8333, 0.3489], ["H", 1.0, 0.3333, 0.3489], ["Ga", 0.0031, 0.5017, 0.0021], ["Ga", 0.1629, 0.8336, 0.9993], ["Ga", 0.9968, 0.999, 0.9986], ["Ga", 0.1735, 0.3328, 0.0008], ["Ga", 0.3322, 0.6656, 0.0002], ["Ga", 0.3341, 0.1666, 0.0005], ["Ga", 0.503, 0.5044, 0.9998], ["Ga", 0.6646, 0.837, 0.002], ["Ga", 0.4962, 0.9998, 0.0014], ["Ga", 0.6701, 0.3352, 0.9979], ["Ga", 0.8334, 0.6661, 0.9975], ["Ga", 0.8345, 0.1714, 0.0011], ["N", 0.1678, 0.6692, 0.0144], ["N", 0.3311, 0.0005, 0.0146], ["N", 0.1645, 0.1618, 0.0136], ["N", 0.3365, 0.5018, 0.0148], ["N", 0.4968, 0.8333, 0.015], ["N", 0.5026, 0.3356, 0.0124], ["N", 0.6706, 0.6709, 0.013], ["N", 0.8336, 0.0036, 0.014], ["N", 0.6651, 0.1668, 0.0136], ["N", 0.8349, 0.5031, 0.0136], ["N", 0.9939, 0.8324, 0.0131], ["N", 0.0047, 0.3334, 0.014], ["Ga", 0.1674, 0.6676, 0.0567], ["Ga", 0.3326, 0.9997, 0.0568], ["Ga", 0.1661, 0.1654, 0.0565], ["Ga", 0.3341, 0.5006, 0.0569], ["Ga", 0.4991, 0.8331, 0.0571], ["Ga", 0.5007, 0.3337, 0.0559], ["Ga", 0.668, 0.6671, 0.0563], ["Ga", 0.8341, 0.0007, 0.0567], ["Ga", 0.6663, 0.1669, 0.0565], ["Ga", 0.8332, 0.5009, 0.0563], ["Ga", 0.9988, 0.8329, 0.0559], ["Ga", 0.001, 0.3333, 0.0569], ["N", 0.0, 0.5, 0.0705], ["N", 0.1667, 0.8333, 0.0705], ["N", 0.0, 0.0, 0.0705], ["N", 0.1667, 0.3333, 0.0705], ["N", 0.3333, 0.6667, 0.0705], ["N", 0.3333, 0.1667, 0.0705], ["N", 0.5, 0.5, 0.0705], ["N", 0.6667, 0.8333, 0.0705], ["N", 0.5, 0.0, 0.0705], ["N", 0.6667, 0.3333, 0.0705], ["N", 0.8333, 0.6667, 0.0705], ["N", 0.8333, 0.1667, 0.0705], ["Ga", 0.0, 0.5, 0.1132], ["Ga", 0.1667, 0.8333, 0.1132], ["Ga", 0.0, 0.0, 0.1132], ["Ga", 0.1667, 0.3333, 0.1132], ["Ga", 0.3333, 0.6667, 0.1132], ["Ga", 0.3333, 0.1667, 0.1132], ["Ga", 0.5, 0.5, 0.1132], ["Ga", 0.6667, 0.8333, 0.1132], ["Ga", 0.5, 0.0, 0.1132], ["Ga", 0.6667, 0.3333, 0.1132], ["Ga", 0.8333, 0.6667, 0.1132], ["Ga", 0.8333, 0.1667, 0.1132], ["N", 0.1667, 0.6667, 0.1272], ["N", 0.3333, 1.0, 0.1272], ["N", 0.1667, 0.1667, 0.1272], ["N", 0.3333, 0.5, 0.1272], ["N", 0.5, 0.8333, 0.1272], ["N", 0.5, 0.3333, 0.1272], ["N", 0.6667, 0.6667, 0.1272], ["N", 0.8333, 1.0, 0.1272], ["N", 0.6667, 0.1667, 0.1272], ["N", 0.8333, 0.5, 0.1272], ["N", 0.0, 0.8333, 0.1272], ["N", 1.0, 0.3333, 0.1272], ["Ga", 0.1667, 0.6667, 0.1698], ["Ga", 0.3333, 1.0, 0.1698], ["Ga", 0.1667, 0.1667, 0.1698], ["Ga", 0.3333, 0.5, 0.1698], ["Ga", 0.5, 0.8333, 0.1698], ["Ga", 0.5, 0.3333, 0.1698], ["Ga", 0.6667, 0.6667, 0.1698], ["Ga", 0.8333, 1.0, 0.1698], ["Ga", 0.6667, 0.1667, 0.1698], ["Ga", 0.8333, 0.5, 0.1698], ["Ga", 0.0, 0.8333, 0.1698], ["Ga", 1.0, 0.3333, 0.1698], ["N", 0.0, 0.5, 0.1838], ["N", 0.1667, 0.8333, 0.1838], ["N", 0.0, 0.0, 0.1838], ["N", 0.1667, 0.3333, 0.1838], ["N", 0.3333, 0.6667, 0.1838], ["N", 0.3333, 0.1667, 0.1838], ["N", 0.5, 0.5, 0.1838], ["N", 0.6667, 0.8333, 0.1838], ["N", 0.5, 0.0, 0.1838], ["N", 0.6667, 0.3333, 0.1838], ["N", 0.8333, 0.6667, 0.1838], ["N", 0.8333, 0.1667, 0.1838], ["Ga", 0.0, 0.5, 0.2264], ["Ga", 0.1667, 0.8333, 0.2264], ["Ga", 0.0, 0.0, 0.2264], ["Ga", 0.1667, 0.3333, 0.2264], ["Ga", 0.3333, 0.6667, 0.2264], ["Ga", 0.3333, 0.1667, 0.2264], ["Ga", 0.5, 0.5, 0.2264], ["Ga", 0.6667, 0.8333, 0.2264], ["Ga", 0.5, 0.0, 0.2264], ["Ga", 0.6667, 0.3333, 0.2264], ["Ga", 0.8333, 0.6667, 0.2264], ["Ga", 0.8333, 0.1667, 0.2264], ["N", 0.1667, 0.6667, 0.2404], ["N", 0.3333, 1.0, 0.2404], ["N", 0.1667, 0.1667, 0.2404], ["N", 0.3333, 0.5, 0.2404], ["N", 0.5, 0.8333, 0.2404], ["N", 0.5, 0.3333, 0.2404], ["N", 0.6667, 0.6667, 0.2404], ["N", 0.8333, 1.0, 0.2404], ["N", 0.6667, 0.1667, 0.2404], ["N", 0.8333, 0.5, 0.2404], ["N", 0.0, 0.8333, 0.2404], ["N", 1.0, 0.3333, 0.2404], ["H", 0.3333, 1.0, 0.2626], ["H", 0.1667, 0.1667, 0.2626], ["H", 0.3333, 0.5, 0.2626], ["H", 0.5, 0.8333, 0.2626], ["H", 0.6667, 0.6667, 0.2626], ["H", 0.6667, 0.1667, 0.2626], ["H", 0.8333, 0.5, 0.2626], ["H", 0.0, 0.8333, 0.2626], ["H", 1.0, 0.3333, 0.2626], ["Al", 0.7851, 0.5876, 0.8479], ["N", 0.3937, 0.3616, 0.7979], ["O", 0.2378, 0.3391, 0.963], ["O", 0.1221, 0.1243, 0.8025], ["Al", 0.0179, 0.3324, 0.6625], ["Al", 0.0953, 0.9133, 0.6746], ["O", 0.881, 0.4085, 0.9085], ["N", 0.4491, 0.9911, 0.8563], ["Al", 0.1869, 0.1666, 0.873], ["O", 0.6406, 0.4505, 0.9067], ["Al", 0.4892, 0.0822, 0.8211], ["O", 0.8637, 0.0601, 0.8312], ["Al", 0.6602, 0.5742, 0.9341], ["O", 0.8365, 0.777, 0.852], ["O", 0.8236, 0.0685, 0.77], ["O", 0.5805, 0.2742, 0.8144], ["Si", 0.5217, 0.958, 0.7686], ["O", 0.3796, 0.1506, 0.7461], ["O", 0.0614, 0.3703, 0.6999], ["N", 0.1504, 0.9913, 0.8562], ["Al", 0.777, 0.166, 0.7432], ["Al", 0.2717, 0.2381, 0.9377], ["Al", 0.5719, 0.2292, 0.7297], ["Al", 0.5122, 0.011, 0.895], ["Al", 0.9986, 0.2417, 0.8356], ["O", 0.6957, 0.5494, 0.7039], ["O", 0.1695, 0.3314, 0.6482], ["N", 0.1971, 0.475, 0.9174], ["O", 0.1146, 0.5039, 0.8634], ["O", 0.8748, 0.0294, 0.7035], ["O", 0.7101, 0.3496, 0.9594], ["O", 0.4582, 0.9705, 0.9605], ["N", 0.3484, 0.874, 0.7672], ["N", 0.87, 0.2904, 0.8136], ["O", 0.3312, 0.1707, 0.6489], ["Al", 0.2759, 0.7019, 0.7837], ["O", 0.0805, 0.5886, 0.7853], ["O", 0.9873, 0.8362, 0.9075], ["Al", 0.3484, 0.5007, 0.9415], ["O", 0.3524, 0.0056, 0.9078], ["Al", 0.1615, 0.9945, 0.8136], ["O", 0.9609, 0.561, 0.7018], ["N", 0.1439, 0.7881, 0.6552], ["N", 0.345, 0.6996, 0.82], ["N", 0.6055, 0.1257, 0.7566], ["O", 0.5959, 0.649, 0.9058], ["Al", 0.7669, 0.3715, 0.8219], ["N", 0.5883, 0.8653, 0.7508], ["N", 0.5792, 0.9915, 0.8063], ["Si", 0.9345, 0.9445, 0.722], ["Si", 0.4026, 0.1103, 0.6746], ["Al", 0.77, 0.1026, 0.8051], ["O", 0.5944, 0.5111, 0.85], ["O", 0.3477, 0.5459, 0.7062], ["N", 0.3391, 0.6603, 0.9584], ["O", 0.8284, 0.5482, 0.8118], ["O", 0.1052, 0.7814, 0.7409], ["Al", 0.0082, 0.5471, 0.8859], ["O", 0.3785, 0.3859, 0.9164], ["Si", 0.1836, 0.42, 0.8839], ["Al", 0.6717, 0.5374, 0.7426], ["N", 0.4817, 0.4753, 0.6553], ["Al", 0.473, 0.3494, 0.8332], ["N", 0.2336, 0.3304, 0.7546], ["N", 0.5239, 0.2539, 0.6919], ["O", 0.0808, 0.0456, 0.7362], ["Al", 0.8671, 0.0157, 0.6656], ["O", 0.5972, 0.7244, 0.6955], ["Al", 0.4837, 0.8324, 0.9478], ["Al", 0.7695, 0.8736, 0.8351], ["Al", 0.249, 0.14, 0.7235], ["O", 0.1527, 0.1193, 0.9121], ["O", 0.0066, 0.4791, 0.6487], ["Al", 0.3312, 0.0533, 0.871], ["O", 0.8242, 0.847, 0.7468], ["N", 0.4795, 0.0187, 0.6575], ["O", 0.091, 0.6624, 0.9155], ["Al", 0.2781, 0.8772, 0.7315], ["Al", 0.4567, 0.2419, 0.7792], ["N", 0.8155, 0.9655, 0.9089], ["Al", 0.2543, 0.5321, 0.8353], ["Al", 0.396, 0.4917, 0.7689], ["N", 0.8461, 0.1676, 0.6534], ["O", 0.9337, 0.3422, 0.7525], ["O", 0.3541, 0.8076, 0.707], ["O", 0.6899, 0.3268, 0.6492], ["Al", 0.9678, 0.6688, 0.7859], ["O", 0.0256, 0.0094, 0.6527], ["N", 0.3825, 0.2478, 0.8659], ["O", 0.5228, 0.539, 0.9596], ["Al", 0.4941, 0.4591, 0.8854], ["Al", 0.0081, 0.7403, 0.9362], ["Al", 0.4501, 0.6119, 0.6746], ["O", 0.5514, 0.5914, 0.7498], ["N", 0.1439, 0.3761, 0.8091], ["Al", 0.6504, 0.8248, 0.8951], ["Al", 0.3337, 0.8239, 0.6702], ["Al", 0.0141, 0.4052, 0.7872], ["O", 0.7226, 0.8258, 0.7993], ["O", 0.6514, 0.8792, 0.9624], ["Al", 0.8529, 0.3445, 0.9453], ["N", 0.154, 0.8442, 0.9592], ["O", 0.7561, 0.4037, 0.8587], ["Al", 0.9301, 0.3983, 0.7161], ["Al", 0.6349, 0.4327, 0.6722], ["O", 0.3382, 0.4928, 0.8654], ["O", 0.3704, 0.6936, 0.6527], ["O", 0.6443, 0.1722, 0.9032], ["O", 0.3403, 0.6141, 0.7608], ["Al", 0.8038, 0.0175, 0.9456], ["N", 0.0906, 0.2574, 0.8691], ["Si", 0.2099, 0.2813, 0.7905], ["N", 0.2605, 0.008, 0.6967], ["O", 0.619, 0.8392, 0.8566], ["Al", 0.2116, 0.3828, 0.7186], ["O", 0.048, 0.8267, 0.8033], ["O", 0.6005, 0.3672, 0.7552], ["N", 0.9338, 0.8199, 0.6985], ["O", 0.0107, 0.4864, 0.9617], ["O", 0.5191, 0.8654, 0.9099], ["N", 0.8082, 0.6125, 0.6538], ["O", 0.8484, 0.6155, 0.7544], ["Al", 0.48, 0.6995, 0.7301], ["Al", 0.4847, 0.8536, 0.8363], ["O", 0.3463, 0.0856, 0.8049], ["Al", 0.707, 0.343, 0.8947], ["O", 0.9574, 0.0056, 0.9585], ["Al", 0.751, 0.715, 0.6804], ["Al", 0.1637, 0.5886, 0.9396], ["Al", 0.002, 0.8267, 0.8687], ["Si", 0.7326, 0.8882, 0.7674], ["Al", 0.9749, 0.6112, 0.6642], ["Al", 0.952, 0.6928, 0.7232], ["Al", 0.3115, 0.313, 0.6634], ["Al", 0.3157, 0.9874, 0.9456], ["O", 0.8308, 0.6607, 0.9533], ["O", 0.8392, 0.1834, 0.9588], ["O", 0.7467, 0.8463, 0.6512], ["N", 0.7586, 0.2461, 0.7084], ["O", 0.2512, 0.2668, 0.6986], ["O", 0.9583, 0.6501, 0.8657], ["Al", 0.9803, 0.9828, 0.92], ["O", 0.3344, 0.1487, 0.959], ["Al", 0.6867, 0.1891, 0.6714]]}, "structure_after_r2scan": {"lattice_angstrom": [[9.567, 5.524, 0.0], [-9.567, 5.524, 0.0], [0.0, 0.0, 45.885]], "sites_fractional": [["Ga", 0.0025, 0.4956, 0.608], ["Ga", 0.1601, 0.8222, 0.6138], ["Ga", 0.0065, 0.9974, 0.6113], ["Ga", 0.1687, 0.3322, 0.6076], ["Ga", 0.3401, 0.6686, 0.6116], ["Ga", 0.3361, 0.1631, 0.6084], ["Ga", 0.4997, 0.4959, 0.6137], ["Ga", 0.6775, 0.8332, 0.6126], ["Ga", 0.4982, 0.0026, 0.6152], ["Ga", 0.6737, 0.3329, 0.6102], ["Ga", 0.8254, 0.657, 0.614], ["Ga", 0.8331, 0.1629, 0.6112], ["N", 0.172, 0.6647, 0.5974], ["N", 0.3289, 0.9913, 0.5983], ["N", 0.1699, 0.1649, 0.5963], ["N", 0.337, 0.5014, 0.5974], ["N", 0.5087, 0.8391, 0.5997], ["N", 0.5041, 0.3325, 0.5975], ["N", 0.6633, 0.6617, 0.598], ["N", 0.8403, 0.0, 0.5973], ["N", 0.6652, 0.1613, 0.5977], ["N", 0.8372, 0.4989, 0.5962], ["N", 0.9966, 0.8261, 0.5985], ["N", 1.0, 0.3282, 0.5959], ["Ga", 0.1681, 0.6675, 0.5549], ["Ga", 0.3328, 0.9976, 0.5554], ["Ga", 0.1664, 0.1656, 0.5541], ["Ga", 0.3352, 0.5014, 0.5548], ["Ga", 0.5023, 0.8354, 0.5562], ["Ga", 0.5012, 0.3345, 0.5549], ["Ga", 0.6664, 0.666, 0.5556], ["Ga", 0.8342, 0.9999, 0.555], ["Ga", 0.6658, 0.1653, 0.5552], ["Ga", 0.8334, 0.5006, 0.5544], ["Ga", 0.9992, 0.8316, 0.5558], ["Ga", 0.9992, 0.3323, 0.5539], ["N", 0.0, 0.5, 0.5409], ["N", 0.1667, 0.8333, 0.5409], ["N", 0.0, 0.0, 0.5409], ["N", 0.1667, 0.3333, 0.5409], ["N", 0.3333, 0.6667, 0.5409], ["N", 0.3333, 0.1667, 0.5409], ["N", 0.5, 0.5, 0.5409], ["N", 0.6667, 0.8333, 0.5409], ["N", 0.5, 0.0, 0.5409], ["N", 0.6667, 0.3333, 0.5409], ["N", 0.8333, 0.6667, 0.5409], ["N", 0.8333, 0.1667, 0.5409], ["Ga", 0.0, 0.5, 0.4983], ["Ga", 0.1667, 0.8333, 0.4983], ["Ga", 0.0, 0.0, 0.4983], ["Ga", 0.1667, 0.3333, 0.4983], ["Ga", 0.3333, 0.6667, 0.4983], ["Ga", 0.3333, 0.1667, 0.4983], ["Ga", 0.5, 0.5, 0.4983], ["Ga", 0.6667, 0.8333, 0.4983], ["Ga", 0.5, 0.0, 0.4983], ["Ga", 0.6667, 0.3333, 0.4983], ["Ga", 0.8333, 0.6667, 0.4983], ["Ga", 0.8333, 0.1667, 0.4983], ["N", 0.1667, 0.6667, 0.4843], ["N", 0.3333, 1.0, 0.4843], ["N", 0.1667, 0.1667, 0.4843], ["N", 0.3333, 0.5, 0.4843], ["N", 0.5, 0.8333, 0.4843], ["N", 0.5, 0.3333, 0.4843], ["N", 0.6667, 0.6667, 0.4843], ["N", 0.8333, 1.0, 0.4843], ["N", 0.6667, 0.1667, 0.4843], ["N", 0.8333, 0.5, 0.4843], ["N", 0.0, 0.8333, 0.4843], ["N", 1.0, 0.3333, 0.4843], ["Ga", 0.1667, 0.6667, 0.4417], ["Ga", 0.3333, 1.0, 0.4417], ["Ga", 0.1667, 0.1667, 0.4417], ["Ga", 0.3333, 0.5, 0.4417], ["Ga", 0.5, 0.8333, 0.4417], ["Ga", 0.5, 0.3333, 0.4417], ["Ga", 0.6667, 0.6667, 0.4417], ["Ga", 0.8333, 1.0, 0.4417], ["Ga", 0.6667, 0.1667, 0.4417], ["Ga", 0.8333, 0.5, 0.4417], ["Ga", 0.0, 0.8333, 0.4417], ["Ga", 1.0, 0.3333, 0.4417], ["N", 0.0, 0.5, 0.4277], ["N", 0.1667, 0.8333, 0.4277], ["N", 0.0, 0.0, 0.4277], ["N", 0.1667, 0.3333, 0.4277], ["N", 0.3333, 0.6667, 0.4277], ["N", 0.3333, 0.1667, 0.4277], ["N", 0.5, 0.5, 0.4277], ["N", 0.6667, 0.8333, 0.4277], ["N", 0.5, 0.0, 0.4277], ["N", 0.6667, 0.3333, 0.4277], ["N", 0.8333, 0.6667, 0.4277], ["N", 0.8333, 0.1667, 0.4277], ["Ga", 0.0, 0.5, 0.3851], ["Ga", 0.1667, 0.8333, 0.3851], ["Ga", 0.0, 0.0, 0.3851], ["Ga", 0.1667, 0.3333, 0.3851], ["Ga", 0.3333, 0.6667, 0.3851], ["Ga", 0.3333, 0.1667, 0.3851], ["Ga", 0.5, 0.5, 0.3851], ["Ga", 0.6667, 0.8333, 0.3851], ["Ga", 0.5, 0.0, 0.3851], ["Ga", 0.6667, 0.3333, 0.3851], ["Ga", 0.8333, 0.6667, 0.3851], ["Ga", 0.8333, 0.1667, 0.3851], ["N", 0.1667, 0.6667, 0.3711], ["N", 0.3333, 1.0, 0.3711], ["N", 0.1667, 0.1667, 0.3711], ["N", 0.3333, 0.5, 0.3711], ["N", 0.5, 0.8333, 0.3711], ["N", 0.5, 0.3333, 0.3711], ["N", 0.6667, 0.6667, 0.3711], ["N", 0.8333, 1.0, 0.3711], ["N", 0.6667, 0.1667, 0.3711], ["N", 0.8333, 0.5, 0.3711], ["N", 0.0, 0.8333, 0.3711], ["N", 1.0, 0.3333, 0.3711], ["H", 0.3333, 1.0, 0.3489], ["H", 0.1667, 0.1667, 0.3489], ["H", 0.3333, 0.5, 0.3489], ["H", 0.5, 0.8333, 0.3489], ["H", 0.6667, 0.6667, 0.3489], ["H", 0.6667, 0.1667, 0.3489], ["H", 0.8333, 0.5, 0.3489], ["H", 0.0, 0.8333, 0.3489], ["H", 1.0, 0.3333, 0.3489], ["Ga", 0.0007, 0.5033, 0.0021], ["Ga", 0.1606, 0.8357, 0.9993], ["Ga", 0.9938, 0.0002, 0.9983], ["Ga", 0.1711, 0.3342, 0.0009], ["Ga", 0.3294, 0.6669, 0.0002], ["Ga", 0.3317, 0.1683, 0.0004], ["Ga", 0.5002, 0.5061, 0.9997], ["Ga", 0.662, 0.8383, 0.002], ["Ga", 0.4939, 0.0009, 0.0014], ["Ga", 0.6679, 0.3366, 0.9982], ["Ga", 0.8308, 0.6675, 0.9973], ["Ga", 0.8325, 0.1729, 0.0009], ["N", 0.1655, 0.6708, 0.0145], ["N", 0.3295, 0.0024, 0.0148], ["N", 0.1623, 0.1629, 0.0137], ["N", 0.3344, 0.5033, 0.0149], ["N", 0.4945, 0.8345, 0.0151], ["N", 0.5003, 0.3373, 0.0125], ["N", 0.6687, 0.6725, 0.0131], ["N", 0.8313, 0.005, 0.0141], ["N", 0.6633, 0.1677, 0.0138], ["N", 0.8331, 0.505, 0.0138], ["N", 0.9914, 0.8339, 0.0132], ["N", 0.0028, 0.335, 0.0141], ["Ga", 0.1671, 0.6678, 0.0566], ["Ga", 0.3324, 1.0, 0.0567], ["Ga", 0.1657, 0.1654, 0.0563], ["Ga", 0.3339, 0.5009, 0.0568], ["Ga", 0.4988, 0.8332, 0.0571], ["Ga", 0.5004, 0.3339, 0.0558], ["Ga", 0.6679, 0.6674, 0.0561], ["Ga", 0.8338, 0.0009, 0.0565], ["Ga", 0.666, 0.1669, 0.0564], ["Ga", 0.8331, 0.5013, 0.0562], ["Ga", 0.9982, 0.833, 0.0558], ["Ga", 0.0008, 0.3334, 0.0568], ["N", 0.0, 0.5, 0.0705], ["N", 0.1667, 0.8333, 0.0705], ["N", 0.0, 0.0, 0.0705], ["N", 0.1667, 0.3333, 0.0705], ["N", 0.3333, 0.6667, 0.0705], ["N", 0.3333, 0.1667, 0.0705], ["N", 0.5, 0.5, 0.0705], ["N", 0.6667, 0.8333, 0.0705], ["N", 0.5, 0.0, 0.0705], ["N", 0.6667, 0.3333, 0.0705], ["N", 0.8333, 0.6667, 0.0705], ["N", 0.8333, 0.1667, 0.0705], ["Ga", 0.0, 0.5, 0.1132], ["Ga", 0.1667, 0.8333, 0.1132], ["Ga", 0.0, 0.0, 0.1132], ["Ga", 0.1667, 0.3333, 0.1132], ["Ga", 0.3333, 0.6667, 0.1132], ["Ga", 0.3333, 0.1667, 0.1132], ["Ga", 0.5, 0.5, 0.1132], ["Ga", 0.6667, 0.8333, 0.1132], ["Ga", 0.5, 0.0, 0.1132], ["Ga", 0.6667, 0.3333, 0.1132], ["Ga", 0.8333, 0.6667, 0.1132], ["Ga", 0.8333, 0.1667, 0.1132], ["N", 0.1667, 0.6667, 0.1272], ["N", 0.3333, 1.0, 0.1272], ["N", 0.1667, 0.1667, 0.1272], ["N", 0.3333, 0.5, 0.1272], ["N", 0.5, 0.8333, 0.1272], ["N", 0.5, 0.3333, 0.1272], ["N", 0.6667, 0.6667, 0.1272], ["N", 0.8333, 1.0, 0.1272], ["N", 0.6667, 0.1667, 0.1272], ["N", 0.8333, 0.5, 0.1272], ["N", 0.0, 0.8333, 0.1272], ["N", 1.0, 0.3333, 0.1272], ["Ga", 0.1667, 0.6667, 0.1698], ["Ga", 0.3333, 1.0, 0.1698], ["Ga", 0.1667, 0.1667, 0.1698], ["Ga", 0.3333, 0.5, 0.1698], ["Ga", 0.5, 0.8333, 0.1698], ["Ga", 0.5, 0.3333, 0.1698], ["Ga", 0.6667, 0.6667, 0.1698], ["Ga", 0.8333, 1.0, 0.1698], ["Ga", 0.6667, 0.1667, 0.1698], ["Ga", 0.8333, 0.5, 0.1698], ["Ga", 0.0, 0.8333, 0.1698], ["Ga", 1.0, 0.3333, 0.1698], ["N", 0.0, 0.5, 0.1838], ["N", 0.1667, 0.8333, 0.1838], ["N", 0.0, 0.0, 0.1838], ["N", 0.1667, 0.3333, 0.1838], ["N", 0.3333, 0.6667, 0.1838], ["N", 0.3333, 0.1667, 0.1838], ["N", 0.5, 0.5, 0.1838], ["N", 0.6667, 0.8333, 0.1838], ["N", 0.5, 0.0, 0.1838], ["N", 0.6667, 0.3333, 0.1838], ["N", 0.8333, 0.6667, 0.1838], ["N", 0.8333, 0.1667, 0.1838], ["Ga", 0.0, 0.5, 0.2264], ["Ga", 0.1667, 0.8333, 0.2264], ["Ga", 0.0, 0.0, 0.2264], ["Ga", 0.1667, 0.3333, 0.2264], ["Ga", 0.3333, 0.6667, 0.2264], ["Ga", 0.3333, 0.1667, 0.2264], ["Ga", 0.5, 0.5, 0.2264], ["Ga", 0.6667, 0.8333, 0.2264], ["Ga", 0.5, 0.0, 0.2264], ["Ga", 0.6667, 0.3333, 0.2264], ["Ga", 0.8333, 0.6667, 0.2264], ["Ga", 0.8333, 0.1667, 0.2264], ["N", 0.1667, 0.6667, 0.2404], ["N", 0.3333, 1.0, 0.2404], ["N", 0.1667, 0.1667, 0.2404], ["N", 0.3333, 0.5, 0.2404], ["N", 0.5, 0.8333, 0.2404], ["N", 0.5, 0.3333, 0.2404], ["N", 0.6667, 0.6667, 0.2404], ["N", 0.8333, 1.0, 0.2404], ["N", 0.6667, 0.1667, 0.2404], ["N", 0.8333, 0.5, 0.2404], ["N", 0.0, 0.8333, 0.2404], ["N", 1.0, 0.3333, 0.2404], ["H", 0.3333, 1.0, 0.2626], ["H", 0.1667, 0.1667, 0.2626], ["H", 0.3333, 0.5, 0.2626], ["H", 0.5, 0.8333, 0.2626], ["H", 0.6667, 0.6667, 0.2626], ["H", 0.6667, 0.1667, 0.2626], ["H", 0.8333, 0.5, 0.2626], ["H", 0.0, 0.8333, 0.2626], ["H", 1.0, 0.3333, 0.2626], ["Al", 0.7743, 0.5917, 0.8484], ["N", 0.3844, 0.371, 0.7986], ["O", 0.2347, 0.3421, 0.9633], ["O", 0.1124, 0.1332, 0.8038], ["Al", 0.0142, 0.332, 0.663], ["Al", 0.0911, 0.9118, 0.6752], ["O", 0.873, 0.411, 0.9086], ["N", 0.4408, 0.9978, 0.8561], ["Al", 0.1777, 0.1717, 0.8728], ["O", 0.6358, 0.4573, 0.9069], ["Al", 0.4779, 0.0872, 0.8205], ["O", 0.8524, 0.064, 0.8314], ["Al", 0.6544, 0.5812, 0.9338], ["O", 0.826, 0.7815, 0.852], ["O", 0.8121, 0.0735, 0.7699], ["O", 0.5695, 0.2802, 0.8148], ["Si", 0.5114, 0.964, 0.7684], ["O", 0.3726, 0.1637, 0.7468], ["O", 0.0555, 0.3721, 0.7001], ["N", 0.1411, 0.9962, 0.8565], ["Al", 0.7657, 0.1725, 0.7438], ["Al", 0.2678, 0.2417, 0.9375], ["Al", 0.5576, 0.2349, 0.7308], ["Al", 0.5034, 0.0149, 0.8945], ["Al", 0.9893, 0.2451, 0.8357], ["O", 0.6911, 0.5534, 0.7045], ["O", 0.1654, 0.3302, 0.6486], ["N", 0.1915, 0.4779, 0.9176], ["O", 0.1062, 0.5094, 0.864], ["O", 0.8766, 0.0335, 0.703], ["O", 0.7071, 0.3519, 0.96], ["O", 0.4512, 0.9717, 0.9609], ["N", 0.3382, 0.8805, 0.7671], ["N", 0.8601, 0.2948, 0.814], ["O", 0.3261, 0.1692, 0.6494], ["Al", 0.2645, 0.7084, 0.7838], ["O", 0.0686, 0.5945, 0.7863], ["O", 0.9801, 0.8405, 0.9076], ["Al", 0.3426, 0.504, 0.9413], ["O", 0.3433, 0.0076, 0.9077], ["Al", 0.1507, 0.0009, 0.8138], ["O", 0.9474, 0.5566, 0.7016], ["N", 0.1399, 0.7868, 0.6558], ["N", 0.3334, 0.7067, 0.8202], ["N", 0.5947, 0.1323, 0.7568], ["O", 0.5881, 0.6552, 0.9063], ["Al", 0.7563, 0.3752, 0.8221], ["N", 0.5776, 0.8712, 0.7504], ["N", 0.5684, 0.9963, 0.8062], ["Si", 0.9288, 0.9453, 0.7224], ["Si", 0.4001, 0.1125, 0.6753], ["Al", 0.7594, 0.1071, 0.8053], ["O", 0.5848, 0.5157, 0.8507], ["O", 0.3401, 0.5449, 0.7059], ["N", 0.3337, 0.6633, 0.9584], ["O", 0.8161, 0.5524, 0.8123], ["O", 0.0991, 0.7725, 0.7381], ["Al", 0.9975, 0.5506, 0.8857], ["O", 0.375, 0.3907, 0.917], ["Si", 0.1736, 0.4231, 0.8839], ["Al", 0.6624, 0.5456, 0.7432], ["N", 0.4769, 0.4748, 0.6557], ["Al", 0.4623, 0.3548, 0.8336], ["N", 0.2217, 0.3384, 0.7557], ["N", 0.5126, 0.259, 0.6928], ["O", 0.0752, 0.0415, 0.7372], ["Al", 0.8664, 0.0155, 0.6656], ["O", 0.5912, 0.7273, 0.6949], ["Al", 0.4782, 0.8354, 0.9475], ["Al", 0.7591, 0.8778, 0.8346], ["Al", 0.2406, 0.1364, 0.7235], ["O", 0.1467, 0.1245, 0.9123], ["O", 0.0019, 0.478, 0.6488], ["Al", 0.3225, 0.059, 0.8709], ["O", 0.8139, 0.8517, 0.7466], ["N", 0.477, 0.0199, 0.6581], ["O", 0.0816, 0.6638, 0.9157], ["Al", 0.2712, 0.873, 0.7307], ["Al", 0.4466, 0.2527, 0.7799], ["N", 0.8085, 0.9682, 0.909], ["Al", 0.2454, 0.5391, 0.8355], ["Al", 0.3854, 0.5001, 0.769], ["N", 0.8439, 0.1667, 0.6531], ["O", 0.9229, 0.3484, 0.753], ["O", 0.3543, 0.8033, 0.7074], ["O", 0.6837, 0.3236, 0.6502], ["Al", 0.9547, 0.6712, 0.7872], ["O", 0.0236, 0.0076, 0.6526], ["N", 0.3736, 0.2534, 0.8665], ["O", 0.5191, 0.5443, 0.96], ["Al", 0.4851, 0.4632, 0.8855], ["Al", 0.0026, 0.7454, 0.936], ["Al", 0.4445, 0.6114, 0.6748], ["O", 0.5403, 0.5976, 0.7498], ["N", 0.1336, 0.383, 0.81], ["Al", 0.6433, 0.8304, 0.8947], ["Al", 0.3315, 0.8239, 0.6706], ["Al", 0.0043, 0.4113, 0.7877], ["O", 0.7118, 0.8306, 0.7988], ["O", 0.6455, 0.8831, 0.9629], ["Al", 0.8488, 0.3477, 0.9452], ["N", 0.1486, 0.8474, 0.9595], ["O", 0.7474, 0.408, 0.8591], ["Al", 0.923, 0.3976, 0.7161], ["Al", 0.6311, 0.4334, 0.6731], ["O", 0.3284, 0.4963, 0.8656], ["O", 0.3663, 0.6939, 0.6526], ["O", 0.6335, 0.1759, 0.9037], ["O", 0.3281, 0.6209, 0.7604], ["Al", 0.7973, 0.0201, 0.9455], ["N", 0.0786, 0.2597, 0.8698], ["Si", 0.2004, 0.2897, 0.7912], ["N", 0.2584, 0.006, 0.6975], ["O", 0.6098, 0.8442, 0.8565], ["Al", 0.204, 0.3835, 0.7191], ["O", 0.0381, 0.833, 0.8031], ["O", 0.5938, 0.3762, 0.7559], ["N", 0.9274, 0.8203, 0.6987], ["O", 0.0065, 0.4884, 0.9619], ["O", 0.5124, 0.8709, 0.9098], ["N", 0.8028, 0.6117, 0.6541], ["O", 0.8399, 0.6237, 0.7552], ["Al", 0.4632, 0.7074, 0.7296], ["Al", 0.4753, 0.8594, 0.8361], ["O", 0.3352, 0.093, 0.8051], ["Al", 0.6986, 0.3467, 0.895], ["O", 0.951, 0.0078, 0.9587], ["Al", 0.7439, 0.7157, 0.6806], ["Al", 0.1577, 0.5917, 0.9392], ["Al", 0.9921, 0.8315, 0.8686], ["Si", 0.7215, 0.8935, 0.7668], ["Al", 0.9688, 0.6091, 0.6644], ["Al", 0.9401, 0.6886, 0.7231], ["Al", 0.3073, 0.3117, 0.6646], ["Al", 0.3101, 0.9902, 0.9454], ["O", 0.8257, 0.6644, 0.9538], ["O", 0.8352, 0.1864, 0.9591], ["O", 0.7446, 0.8477, 0.651], ["N", 0.7533, 0.2456, 0.708], ["O", 0.2395, 0.2633, 0.6993], ["O", 0.9472, 0.6546, 0.8662], ["Al", 0.9744, 0.988, 0.9197], ["O", 0.3293, 0.1512, 0.9592], ["Al", 0.6874, 0.1861, 0.6714]]}, "definitions": "The barrier for holes is the channel's valence edge less the insulator's, and that for electrons is the insulator's conduction edge less the channel's. By our own rule, the glass's valence edge passes over one filled level for every 20 anions, which in oxides usually puts it 0.2 to 0.7 eV under the highest, and with nitrogen can put it further. Its conduction edge passes over up to as many empty levels that are spread over fewer than ten atoms.", "run_times": ["r²SCAN and HSE06 on the channel's crystal (4 atoms): 11 s on 16 vCPUs (Intel Xeon).", "melt, quench and vibrations of the glass with PET-MAD, 6 runs (129 atoms): 1,399 to 3,285 s each on 4 vCPUs (AMD EPYC, Intel Xeon).", "r²SCAN relaxation of the glass in the DFT code, 6 runs (129 atoms): 130 to 382 s each on 16 vCPUs (Intel Xeon).", "levels of the glass in the DFT code, once with HSE06 and twice with dielectric-dependent PBE0, 6 runs (129 atoms): 133 to 316 s each on 16 vCPUs (AMD EPYC, Intel Xeon).", "melt and quench of the insulator on the channel with PET-MAD, 10 runs (312 atoms): 1,296 to 5,108 s each on 16 vCPUs (AMD EPYC, Intel Xeon).", "r²SCAN relaxation of the stack in the DFT code, 10 runs (402 atoms): 342 to 895 s each on 16 vCPUs (AMD EPYC, Intel Xeon)."]}